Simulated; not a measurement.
{"material": "amorphous SiO₂/largely crystalline HfO₂ with an oxide layer of 50% Mo and 50% P", "family": "dipole layers between amorphous silica and largely crystalline hafnia", "design": {"dopant": "Mo", "codopant": "P", "share": 50}, "added_cations_1e14_per_cm2": {"Mo": 3.63, "P": 3.63}, "method": "Learned potentials made this structure. NEP89 quenched the two films, and PET-MAD relaxed them, and then, with every mass set to 25 u, melted the middle of the stack at 5000 K, held it at 3200 K for 4.5 ps, cooled it to 1400 K in 9 ps and then to 100 K, and relaxed it. r²SCAN at 500 eV (PAW, Γ point, dipole correction) then relaxed it for up to 12 steps, towards 0.12 eV/Å. Atoms tagged 0 stayed where the potentials put them, and those tagged 2 moved as one body. The undoped stacks' and crystalline oxides' values were calculated beforehand in the DFT code, with the same PAW files. A threshold shift is the vacuum step of a blank, which is the same stack with a layer of HfO₂, less this stack's. In trials with P alone, no chain of bonds joined the silica to the hafnia in 3 of 16 cells. The shift of such a cell is that of two separate faces with the oxide between them, and not of a bonded gate stack.", "check_against_measurements": "This method missed its check: for six elements, differences between mean shifts were 0.32 V off, where 0.25 was allowed and predicting no change gives 0.44. That supports a large change's direction, and not its size. The other quantities are unchecked. No measured shift was compared for Mo. No measured shift was compared for P.", "limits": "There is no silicon channel, gate metal or fixed charge, and the layer was put at the interface by hand. The potentials have no explicit long-range electrostatics. PET-MAD's energies favour large dipoles more than r²SCAN's do, so it probably exaggerates differences between layers. The slab's free faces can set its gap. The melt's height is fixed by an assumed volume for each oxide, which the added thickness mostly repeats.", "note": "This is one small glass. Its step scatters from glass to glass by 0.6 to 1.2 V, depending on the layer, so only the mean of many is a prediction. A state's shares are as the DFT code divides it among the atoms, and another division would give other shares.", "zero_of_the_shifts": "The blank only adds HfO₂ to HfO₂, which should shift nothing, yet its vacuum step lies 0.26 ± 0.05 V from that of the stack with no layer, for an unknown cause. So the zero of these shifts is unsure by about that much, and those from the blank were mostly more negative than the measured ones.", "threshold_shift_of_all_cells_V": {"mean": -0.335, "standard_error": 0.084, "cells": 124, "mean_from_the_stack_with_no_layer": -0.061}, "r2SCAN": {"vacuum_step_hafnia_less_silica_eV": -0.87, "slab_gap_eV": 2.434, "highest_filled_state_shares": {"O": 0.94, "Si": 0.0, "Hf": 0.05, "P": 0.0, "Mo": 0.01}, "lowest_empty_state_shares": {"O": 0.38, "Si": 0.01, "Hf": 0.02, "P": 0.0, "Mo": 0.58}, "threshold_shift_V": -0.807, "largest_force_left_eV_per_angstrom": 0.114, "dopants": {"Mo": {"effective_coordination_number": 3.86, "oxygen_bond_angstrom": 1.788, "share_of_its_oxygens_on_Si": 0.06, "share_of_its_oxygens_on_Hf": 0.47}, "P": {"effective_coordination_number": 3.96, "oxygen_bond_angstrom": 1.534, "share_of_its_oxygens_on_Si": 0.38, "share_of_its_oxygens_on_Hf": 0.5}}, "Si_O_Si_bridges": 44, "oxygens_on_one_Si": 8, "O_O_bonds": 0}, "structure_from_the_learned_potentials": {"cell_angstrom": [10.5, 10.5, 31.0], "elements": "O O O O Si O O Si Si Si O O Si O O O O Si Si O O O O O Si Si O Si O O O O O Si Si Si O Si Si Si Si O O O O O O Si O O O O O O O O O O Si Si Si O O Si O O Si O O O Si O O O Hf O O Hf O O O Hf O O Hf O Hf Hf O O O O Hf Hf Hf O O O Hf Hf O O O O O O O Hf Hf Hf Hf O O Hf Hf O O O O Hf O O Hf Hf O Hf O Hf O O O Hf O O O O O O Hf O O O O O O O O O O O O P Mo O O P O O O P Mo O O O O Mo O O O P O Mo O O", "tags": "010010111110011101101110100110101000000001110010011010100001000001101110212112121222212221121112211222222211111112221111121121121212121222221211111111111111111111111111111111", "positions_angstrom": [[6.782, 2.084, 7.686], [0.631, 5.079, 12.424], [2.41, 1.189, 8.484], [6.141, 0.869, 5.447], [0.971, 6.518, 11.738], [6.708, 7.78, 6.715], [3.264, 7.045, 13.652], [0.048, 1.026, 11.672], [9.312, 6.318, 9.402], [3.932, 7.824, 14.868], [1.873, 3.086, 13.813], [4.824, 8.987, 5.568], [7.979, 6.825, 7.133], [4.898, 2.206, 12.17], [5.138, 6.057, 9.76], [10.444, 6.73, 10.482], [10.348, 5.186, 8.368], [2.512, 0.358, 9.904], [6.336, 5.876, 10.869], [9.706, 1.882, 8.089], [1.5, 1.01, 10.97], [4.926, 8.854, 14.154], [9.025, 4.13, 16.731], [5.014, 4.557, 7.884], [5.226, 0.844, 11.365], [10.426, 5.354, 6.753], [1.465, 5.712, 6.301], [0.516, 3.648, 13.188], [2.134, 9.332, 9.517], [2.702, 5.34, 8.579], [7.902, 6.02, 10.35], [10.083, 3.88, 6.197], [10.316, 2.505, 12.275], [9.359, 0.531, 8.923], [7.016, 2.098, 6.074], [4.957, 0.007, 6.175], [5.346, 5.989, 5.625], [6.513, 0.741, 8.543], [1.21, 9.049, 8.207], [5.143, 7.518, 6.235], [9.977, 2.309, 6.542], [5.453, 6.767, 12.019], [10.448, 10.343, 12.793], [6.269, 4.331, 11.399], [9.336, 6.486, 6.258], [7.905, 10.429, 8.562], [3.907, 0.231, 10.694], [2.366, 6.455, 7.452], [0.948, 1.643, 6.208], [5.874, 10.401, 12.541], [6.201, 1.085, 10.102], [7.331, 5.355, 7.322], [0.689, 7.781, 12.728], [8.602, 1.874, 5.734], [3.966, 3.69, 10.243], [1.222, 7.476, 7.997], [6.362, 3.542, 5.673], [3.753, 7.246, 7.098], [2.174, 0.802, 6.888], [3.874, 6.313, 12.345], [5.979, 4.816, 6.603], [10.334, 9.829, 8.482], [5.356, 10.391, 7.772], [4.13, 4.898, 9.2], [1.809, 9.721, 6.859], [2.577, 6.519, 11.332], [4.788, 3.707, 11.663], [3.577, 0.885, 6.067], [9.441, 0.793, 10.515], [3.991, 4.712, 12.64], [10.448, 8.932, 13.591], [8.545, 7.534, 8.453], [7.742, 5.702, 23.727], [6.042, 4.304, 21.157], [2.49, 6.821, 24.023], [2.482, 9.483, 20.597], [3.718, 4.239, 15.617], [9.492, 1.57, 24.025], [9.144, 5.538, 19.043], [7.739, 8.228, 23.535], [5.344, 3.445, 18.688], [4.24, 4.238, 25.123], [4.232, 2.981, 23.54], [5.99, 8.194, 25.486], [2.489, 1.572, 24.025], [6.258, 7.035, 21.916], [5.992, 6.82, 24.018], [4.239, 9.487, 25.121], [2.492, 5.387, 25.553], [9.083, 7.28, 16.711], [2.972, 8.716, 15.815], [0.737, 8.228, 23.537], [7.805, 8.92, 21.579], [2.595, 2.525, 15.6], [4.367, 2.819, 21.402], [5.993, 5.386, 25.547], [0.738, 2.978, 23.542], [4.401, 9.951, 18.372], [5.23, 1.534, 18.13], [5.991, 1.57, 24.023], [9.491, 2.942, 25.495], [2.488, 8.194, 25.493], [5.99, 0.134, 25.55], [2.491, 0.136, 25.551], [4.24, 0.455, 23.731], [7.74, 2.978, 23.539], [6.061, 1.757, 21.937], [7.311, 4.059, 17.927], [7.676, 2.936, 21.343], [7.652, 5.985, 20.804], [2.634, 0.256, 18.989], [2.417, 7.258, 21.9], [7.735, 8.013, 19.816], [0.74, 9.483, 25.122], [7.741, 9.482, 25.12], [9.491, 0.133, 25.552], [6.899, 0.158, 18.472], [5.857, 9.471, 20.949], [3.438, 4.399, 20.716], [6.024, 8.791, 18.879], [9.639, 9.697, 21.432], [7.741, 0.453, 23.733], [4.053, 8.379, 21.373], [4.721, 5.273, 19.57], [9.489, 8.191, 25.489], [0.554, 8.297, 21.352], [3.386, 1.696, 17.321], [7.742, 4.236, 25.12], [4.064, 1.469, 19.893], [9.489, 5.385, 25.549], [0.7, 3.973, 20.712], [0.741, 4.235, 25.126], [7.863, 2.878, 19.401], [5.989, 2.946, 25.491], [4.593, 7.402, 19.721], [0.741, 0.452, 23.732], [0.742, 5.7, 23.733], [2.489, 2.945, 25.497], [9.492, 6.819, 24.02], [4.232, 8.23, 23.537], [9.552, 1.899, 21.838], [4.239, 5.704, 23.732], [6.886, 2.167, 16.988], [9.317, 7.173, 21.811], [0.328, 7.804, 19.388], [9.95, 3.9, 14.444], [8.701, 4.563, 21.539], [7.054, 6.903, 14.761], [4.559, 6.676, 15.784], [9.029, 8.418, 14.096], [0.912, 5.885, 17.428], [1.829, 9.778, 15.863], [7.781, 8.165, 15.566], [8.793, 9.828, 16.608], [3.868, 5.469, 17.758], [9.86, 3.222, 15.845], [9.201, 1.845, 15.727], [7.013, 9.896, 14.747], [6.592, 8.305, 16.97], [4.552, 5.243, 16.414], [8.334, 0.842, 17.31], [2.483, 1.974, 21.973], [1.536, 9.973, 17.341], [9.585, 1.18, 18.357], [0.812, 3.044, 16.366], [10.114, 6.687, 18.13], [6.672, 5.689, 19.02], [6.004, 4.836, 16.457], [1.138, 1.436, 19.846], [5.664, 10.241, 14.115], [4.923, 0.849, 14.752], [0.762, 2.421, 21.294], [0.697, 9.096, 15.071], [2.153, 0.556, 15.131]]}, "structure_after_r2SCAN": {"cell_angstrom": [10.5, 10.5, 31.0], "elements": "O O O O Si O O Si Si Si O O Si O O O O Si Si O O O O O Si Si O Si O O O O O Si Si Si O Si Si Si Si O O O O O O Si O O O O O O O O O O Si Si Si O O Si O O Si O O O Si O O O Hf O O Hf O O O Hf O O Hf O Hf Hf O O O O Hf Hf Hf O O O Hf Hf O O O O O O O Hf Hf Hf Hf O O Hf Hf O O O O Hf O O Hf Hf O Hf O Hf O O O Hf O O O O O O Hf O O O O O O O O O O O O P Mo O O P O O O P Mo O O O O Mo O O O P O Mo O O", "tags": "010010111110011101101110100110101000000001110010011010100001000001101110212112121222212221121112211222222211111112221111121121121212121222221211111111111111111111111111111111", "positions_angstrom": [[6.782, 2.084, 7.686], [0.918, 5.107, 12.353], [2.41, 1.189, 8.484], [6.141, 0.869, 5.447], [1.098, 6.571, 11.663], [6.708, 7.78, 6.715], [3.419, 7.393, 13.413], [0.147, 1.111, 11.626], [9.356, 6.317, 9.39], [4.121, 7.887, 14.754], [2.24, 2.996, 13.57], [4.824, 8.987, 5.568], [7.979, 6.825, 7.133], [4.872, 2.285, 12.162], [5.158, 6.045, 9.745], [10.491, 6.737, 10.463], [10.348, 5.186, 8.368], [2.559, 0.358, 9.887], [6.402, 5.895, 10.82], [9.706, 1.882, 8.089], [1.579, 1.092, 10.905], [5.006, 9.147, 14.315], [9.664, 4.041, 16.763], [5.014, 4.557, 7.884], [5.235, 0.931, 11.35], [10.426, 5.354, 6.753], [1.465, 5.712, 6.301], [0.853, 3.657, 13.097], [2.15, 9.338, 9.508], [2.702, 5.34, 8.579], [7.96, 5.986, 10.308], [10.083, 3.88, 6.197], [10.473, 2.598, 12.222], [9.359, 0.531, 8.923], [7.016, 2.098, 6.074], [4.957, 0.007, 6.175], [5.346, 5.989, 5.625], [6.513, 0.741, 8.543], [1.21, 9.049, 8.207], [5.143, 7.518, 6.235], [9.977, 2.309, 6.542], [5.595, 6.895, 11.91], [10.667, 10.441, 12.75], [6.29, 4.366, 11.385], [9.336, 6.486, 6.258], [7.905, 10.429, 8.562], [3.954, 0.233, 10.686], [2.366, 6.455, 7.452], [0.948, 1.643, 6.208], [5.923, 10.525, 12.53], [6.208, 1.154, 10.085], [7.331, 5.355, 7.322], [0.791, 7.824, 12.656], [8.602, 1.874, 5.734], [3.962, 3.708, 10.252], [1.222, 7.476, 7.997], [6.362, 3.542, 5.673], [3.753, 7.246, 7.098], [2.174, 0.802, 6.888], [3.989, 6.503, 12.194], [5.979, 4.816, 6.603], [10.334, 9.829, 8.482], [5.356, 10.391, 7.772], [4.13, 4.898, 9.2], [1.809, 9.721, 6.859], [2.684, 6.658, 11.182], [4.79, 3.797, 11.665], [3.577, 0.885, 6.067], [9.496, 0.827, 10.511], [4.052, 4.912, 12.572], [10.647, 9.03, 13.523], [8.545, 7.534, 8.453], [8.139, 5.987, 23.515], [6.448, 4.548, 20.898], [2.887, 7.106, 23.811], [2.812, 9.718, 20.386], [4.282, 4.113, 15.379], [9.889, 1.855, 23.812], [9.562, 5.722, 18.836], [8.137, 8.514, 23.322], [5.79, 3.621, 18.424], [4.637, 4.523, 24.911], [4.629, 3.266, 23.328], [6.387, 8.479, 25.274], [2.887, 1.858, 23.813], [6.689, 7.291, 21.709], [6.389, 7.105, 23.806], [4.636, 9.772, 24.909], [2.89, 5.672, 25.341], [9.233, 7.298, 16.471], [3.092, 8.503, 15.847], [1.134, 8.513, 23.325], [8.179, 9.133, 21.351], [3.227, 2.358, 15.236], [4.769, 3.067, 21.184], [6.39, 5.671, 25.335], [1.135, 3.264, 23.33], [4.735, 10.114, 18.239], [5.64, 1.691, 17.964], [6.388, 1.856, 23.811], [9.888, 3.228, 25.283], [2.885, 8.48, 25.281], [6.387, 0.42, 25.338], [2.888, 0.422, 25.339], [4.637, 0.741, 23.519], [8.137, 3.263, 23.327], [6.462, 2.015, 21.724], [7.788, 4.196, 17.707], [8.09, 3.183, 21.143], [8.015, 6.21, 20.573], [2.985, 0.51, 18.774], [2.793, 7.503, 21.698], [8.109, 8.22, 19.575], [1.137, 9.768, 24.91], [8.138, 9.768, 24.908], [9.888, 0.418, 25.339], [7.229, 0.295, 18.283], [6.213, 9.675, 20.746], [3.853, 4.614, 20.417], [6.342, 8.944, 18.696], [10.008, 9.944, 21.221], [8.138, 0.738, 23.521], [4.392, 8.615, 21.154], [5.124, 5.451, 19.24], [9.887, 8.477, 25.277], [0.919, 8.562, 21.132], [3.79, 1.762, 17.121], [8.139, 4.522, 24.908], [4.454, 1.698, 19.689], [9.887, 5.671, 25.337], [1.125, 4.291, 20.549], [1.138, 4.52, 24.914], [8.263, 3.037, 19.205], [6.386, 3.231, 25.279], [4.956, 7.557, 19.536], [1.138, 0.737, 23.52], [1.14, 5.986, 23.521], [2.886, 3.23, 25.284], [9.89, 7.104, 23.808], [4.629, 8.516, 23.325], [9.968, 2.181, 21.622], [4.637, 5.989, 23.52], [7.346, 2.287, 16.801], [9.696, 7.432, 21.597], [0.616, 8.06, 19.153], [10.435, 3.925, 14.443], [9.094, 4.816, 21.312], [7.233, 7.103, 14.486], [4.87, 6.585, 15.284], [9.173, 8.649, 13.969], [1.229, 6.202, 17.17], [2.102, 9.728, 15.773], [7.984, 8.264, 15.419], [9.055, 9.849, 16.499], [4.31, 5.592, 17.399], [10.477, 3.176, 15.813], [9.769, 1.812, 15.681], [7.162, 10.159, 14.714], [6.75, 8.402, 16.772], [5.016, 5.248, 16.091], [8.738, 0.915, 17.176], [2.882, 2.252, 21.759], [1.822, 10.09, 17.215], [9.908, 1.087, 18.355], [1.447, 2.943, 16.182], [10.415, 6.934, 17.913], [7.093, 5.868, 18.752], [6.498, 4.972, 16.182], [1.548, 1.786, 19.6], [5.812, 10.461, 14.111], [5.107, 1.174, 14.66], [1.172, 2.722, 21.078], [0.901, 9.127, 15.005], [2.601, 0.38, 14.942]]}, "run_times": ["melt and quench of 2 cells with the learned potential PET-MAD, 64 runs (174 atoms): 2,265 to 5,448 s each on 4 vCPUs (AMD EPYC, Intel Xeon).", "r²SCAN relaxation, 127 runs (174 atoms): 117 to 1,138 s each on 16 vCPUs (AMD EPYC, Intel Xeon).", "HSE06 single point, 4 runs (174 atoms): 547 to 857 s each on 16 vCPUs (AMD EPYC)."]}